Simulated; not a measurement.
{"material": "amorphous SiO₂/largely crystalline HfO₂ with an oxide layer of 75% Ac and 25% Ga", "family": "dipole layers between amorphous silica and largely crystalline hafnia", "design": {"dopant": "Ac", "codopant": "Ga", "share": 25}, "added_cations_1e14_per_cm2": {"Ac": 5.44, "Ga": 1.81}, "method": "Learned potentials made this structure. NEP89 quenched the two films, and PET-MAD relaxed them, and then, with every mass set to 25 u, melted the middle of the stack at 5000 K, held it at 3200 K for 4.5 ps, cooled it to 1400 K in 9 ps and then to 100 K, and relaxed it. r²SCAN at 500 eV (PAW, Γ point, dipole correction) then relaxed it for up to 12 steps, towards 0.12 eV/Å. Atoms tagged 0 stayed where the potentials put them, and those tagged 2 moved as one body. The undoped stacks' and crystalline oxides' values were calculated beforehand in the DFT code, with the same PAW files. A threshold shift is the vacuum step of a blank, which is the same stack with a layer of HfO₂, less this stack's.", "check_against_measurements": "This method missed its check: for six elements, differences between mean shifts were 0.32 V off, where 0.25 was allowed and predicting no change gives 0.44. That supports a large change's direction, and not its size. The other quantities are unchecked. No measured shift was compared for Ac. No measured shift was compared for Ga.", "limits": "There is no silicon channel, gate metal or fixed charge, and the layer was put at the interface by hand. The potentials have no explicit long-range electrostatics. PET-MAD's energies favour large dipoles more than r²SCAN's do, so it probably exaggerates differences between layers. The slab's free faces can set its gap. The melt's height is fixed by an assumed volume for each oxide, which the added thickness mostly repeats.", "note": "This is one small glass. Its step scatters from glass to glass by 0.6 to 1.2 V, depending on the layer, so only the mean of many is a prediction. A state's shares are as the DFT code divides it among the atoms, and another division would give other shares.", "zero_of_the_shifts": "The blank only adds HfO₂ to HfO₂, which should shift nothing, yet its vacuum step lies 0.26 ± 0.05 V from that of the stack with no layer, for an unknown cause. So the zero of these shifts is unsure by about that much, and those from the blank were mostly more negative than the measured ones.", "threshold_shift_of_all_cells_V": {"mean": -0.491, "standard_error": 0.072, "cells": 126, "mean_from_the_stack_with_no_layer": -0.238}, "r2SCAN": {"vacuum_step_hafnia_less_silica_eV": -1.086, "slab_gap_eV": 4.226, "highest_filled_state_shares": {"Si": 0.0, "O": 0.95, "Hf": 0.03, "Ac": 0.02, "Ga": 0.0}, "lowest_empty_state_shares": {"Si": 0.0, "O": 0.4, "Hf": 0.59, "Ac": 0.01, "Ga": 0.0}, "threshold_shift_V": -0.826, "largest_force_left_eV_per_angstrom": 0.116, "dopants": {"Ac": {"effective_coordination_number": 6.06, "oxygen_bond_angstrom": 2.574, "share_of_its_oxygens_on_Si": 0.37, "share_of_its_oxygens_on_Hf": 0.63}, "Ga": {"effective_coordination_number": 3.93, "oxygen_bond_angstrom": 1.833, "share_of_its_oxygens_on_Si": 0.88, "share_of_its_oxygens_on_Hf": 0.12}}, "Si_O_Si_bridges": 41, "oxygens_on_one_Si": 14, "O_O_bonds": 0}, "structure_from_the_learned_potentials": {"cell_angstrom": [10.5, 10.5, 29.0], "elements": "Si Si O O O O Si Si O Si Si Si O O Si O O O O O Si Si Si O Si Si O O Si Si O Si O O O O O Si Si O O O O O O O O O O O Si O Si O O O Si O O O Si O O O O O O O O Si Si O O O O O O O O Hf Hf O Hf Hf O O Hf O O Hf Hf O O O Hf O O O O O O O Hf O O Hf Hf Hf Hf O O Hf Hf O O O Hf Hf O O O O O O Hf O O Hf Hf O O O O Hf O O Hf O O O Hf O Hf O Ac O Ac O O O Ac O O O O O O O O Ac Ga Ga Ac Ac", "tags": "01010001011101111101010101100000111011110001101110110101101000011001101012222211222222211221121212121111111222211221222111212212121221111122111111111111111111111111", "positions_angstrom": [[0.085, 1.847, 6.072], [1.051, 8.132, 9.075], [5.733, 1.923, 8.735], [1.484, 2.068, 10.685], [9.48, 2.924, 5.441], [9.494, 8.159, 6.012], [8.336, 3.964, 6.068], [1.246, 8.567, 12.057], [6.788, 7.422, 5.783], [3.082, 2.138, 10.956], [6.853, 1.752, 9.915], [5.048, 0.015, 11.608], [6.843, 3.628, 5.494], [3.275, 6.669, 11.259], [4.657, 7.484, 10.996], [3.129, 2.459, 12.587], [5.833, 6.585, 11.632], [9.857, 1.489, 14.554], [8.656, 5.58, 5.964], [8.435, 0.548, 12.432], [0.212, 9.227, 6.364], [0.455, 3.293, 11.041], [4.4, 2.756, 8.34], [1.824, 1.997, 16.053], [8.275, 7.118, 6.444], [8.837, 7.462, 9.476], [1.412, 8.868, 10.476], [4.267, 8.167, 5.001], [3.259, 9.254, 5.751], [3.869, 7.798, 8.12], [1.657, 8.867, 5.64], [5.261, 3.991, 5.754], [7.813, 2.83, 13.538], [8.134, 6.356, 10.412], [0.953, 6.974, 12.341], [4.216, 2.88, 5.129], [4.867, 8.899, 11.801], [2.582, 0.755, 16.785], [6.983, 3.717, 12.457], [3.703, 3.117, 9.792], [1.594, 2.156, 5.523], [10.28, 0.24, 5.876], [2.362, 7.375, 8.548], [4.793, 7.863, 9.444], [2.465, 9.16, 12.92], [8.092, 7.309, 8.065], [8.328, 1.622, 9.24], [6.355, 0.41, 10.723], [10.126, 2.678, 12.301], [3.715, 9.208, 7.322], [9.02, 1.806, 13.218], [8.723, 8.916, 10.16], [5.203, 6.975, 5.68], [6.977, 3.018, 10.972], [8.313, 3.641, 7.649], [10.485, 9.382, 12.661], [7.44, 6.552, 11.839], [0.012, 2.103, 7.674], [10.4, 7.026, 9.315], [4.516, 6.73, 7.12], [3.172, 1.799, 5.8], [5.078, 5.465, 5.055], [3.427, 1.845, 7.411], [1.374, 4.584, 11.478], [10.019, 3.588, 9.764], [3.462, 0.288, 5.244], [4.916, 3.97, 7.367], [5.113, 0.566, 13.126], [8.064, 7.776, 12.703], [9.313, 2.744, 8.542], [2.161, 5.852, 12.162], [0.502, 9.185, 7.982], [2.933, 2.454, 20.34], [4.235, 4.345, 22.186], [1.758, 2.589, 23.944], [4.568, 6.094, 23.998], [9.817, 2.587, 23.998], [1.759, 6.092, 23.945], [9.71, 9.162, 16.016], [9.495, 6.567, 18.872], [3.125, 9.591, 22.471], [7.007, 9.593, 23.942], [5.712, 7.84, 23.572], [0.461, 4.337, 23.573], [4.235, 0.842, 22.187], [1.707, 7.842, 21.985], [0.46, 7.838, 23.572], [3.177, 6.132, 20.296], [2.779, 9.666, 20.292], [0.463, 0.838, 23.574], [8.376, 9.59, 22.471], [4.567, 6.314, 16.344], [5.372, 7.649, 18.644], [9.487, 0.839, 22.186], [5.872, 1.734, 16.857], [6.958, 7.838, 21.985], [6.364, 0.088, 17.955], [1.758, 9.59, 23.944], [7.915, 7.917, 18.159], [7.009, 6.093, 23.945], [7.917, 6.242, 20.287], [7.153, 2.886, 17.771], [7.252, 4.157, 19.529], [8.894, 0.595, 18.179], [8.318, 2.497, 20.332], [1.88, 7.783, 19.911], [4.054, 6.127, 18.404], [3.124, 6.094, 22.471], [5.71, 0.84, 23.573], [4.567, 9.591, 23.998], [7.005, 2.59, 23.943], [7.938, 9.845, 16.701], [0.879, 8.456, 16.936], [9.818, 6.088, 23.996], [1.707, 4.341, 21.988], [8.263, 9.625, 20.368], [8.374, 2.588, 22.472], [8.375, 6.089, 22.471], [4.565, 2.594, 23.999], [6.524, 8.518, 15.849], [5.669, 2.139, 19.756], [1.473, 10.42, 17.638], [9.485, 4.336, 22.187], [0.507, 2.865, 18.927], [3.125, 2.593, 22.471], [6.957, 0.84, 21.987], [8.839, 4.718, 18.449], [5.71, 4.342, 23.574], [1.733, 4.122, 19.754], [6.955, 4.342, 21.988], [5.809, 5.118, 18.548], [1.708, 0.843, 21.986], [9.486, 7.84, 22.184], [6.747, 8.217, 19.927], [0.308, 4.434, 15.355], [0.644, 5.943, 19.854], [7.281, 0.841, 19.679], [10.359, 6.712, 17.085], [4.236, 7.843, 22.184], [9.817, 9.588, 23.998], [4.192, 0.83, 19.826], [0.189, 8.472, 19.105], [6.553, 6.828, 16.857], [5.628, 9.918, 20.257], [0.283, 0.564, 19.743], [4.608, 2.528, 15.416], [9.532, 2.915, 16.764], [2.83, 5.606, 13.584], [3.827, 1.15, 17.787], [7.282, 0.966, 15.729], [2.664, 4.359, 15.636], [5.482, 3.82, 12.974], [2.582, 7.605, 18.051], [3.059, 10.282, 15.563], [1.708, 7.697, 15.335], [7.828, 5.794, 15.862], [7.763, 5.156, 12.608], [3.762, 0.668, 10.829], [2.763, 4.555, 18.088], [1.489, 0.762, 13.786], [8.774, 9.357, 11.919], [4.759, 2.299, 13.613], [3.911, 8.187, 14.657], [9.752, 6.44, 14.696]]}, "structure_after_r2SCAN": {"cell_angstrom": [10.5, 10.5, 29.0], "elements": "Si Si O O O O Si Si O Si Si Si O O Si O O O O O Si Si Si O Si Si O O Si Si O Si O O O O O Si Si O O O O O O O O O O O Si O Si O O O Si O O O Si O O O O O O O O Si Si O O O O O O O O Hf Hf O Hf Hf O O Hf O O Hf Hf O O O Hf O O O O O O O Hf O O Hf Hf Hf Hf O O Hf Hf O O O Hf Hf O O O O O O Hf O O Hf Hf O O O O Hf O O Hf O O O Hf O Hf O Ac O Ac O O O Ac O O O O O O O O Ac Ga Ga Ac Ac", "tags": "01010001011101111101010101100000111011110001101110110101101000011001101012222211222222211221121212121111111222211221222111212212121221111122111111111111111111111111", "positions_angstrom": [[0.085, 1.847, 6.072], [1.036, 8.114, 9.065], [5.733, 1.923, 8.735], [1.449, 2.021, 10.61], [9.48, 2.924, 5.441], [9.494, 8.159, 6.012], [8.336, 3.964, 6.068], [1.155, 8.503, 12.036], [6.788, 7.422, 5.783], [3.043, 2.104, 10.898], [6.848, 1.704, 9.909], [5.008, -0.016, 11.551], [6.843, 3.628, 5.494], [3.224, 6.63, 11.213], [4.601, 7.461, 10.978], [3.08, 2.441, 12.515], [5.781, 6.529, 11.542], [9.726, 1.293, 14.471], [8.656, 5.58, 5.964], [8.368, 0.553, 12.247], [0.212, 9.227, 6.364], [0.436, 3.241, 11.021], [4.4, 2.756, 8.34], [1.569, 1.845, 16.015], [8.275, 7.118, 6.444], [8.842, 7.414, 9.47], [1.353, 8.852, 10.465], [4.267, 8.167, 5.001], [3.259, 9.254, 5.751], [3.869, 7.798, 8.12], [1.657, 8.867, 5.64], [5.261, 3.991, 5.754], [7.793, 2.783, 13.516], [8.141, 6.294, 10.391], [0.863, 6.904, 12.25], [4.216, 2.88, 5.129], [4.811, 8.873, 11.77], [2.287, 0.591, 16.749], [6.935, 3.671, 12.458], [3.682, 3.117, 9.772], [1.594, 2.156, 5.523], [10.28, 0.24, 5.876], [2.362, 7.375, 8.548], [4.785, 7.862, 9.435], [2.383, 9.063, 12.899], [8.092, 7.309, 8.065], [8.325, 1.614, 9.225], [6.313, 0.334, 10.64], [10.122, 2.612, 12.284], [3.715, 9.208, 7.322], [8.961, 1.733, 13.137], [8.719, 8.864, 10.139], [5.203, 6.975, 5.68], [6.926, 2.958, 10.98], [8.313, 3.641, 7.649], [10.397, 9.319, 12.637], [7.377, 6.508, 11.779], [0.012, 2.103, 7.674], [10.4, 6.985, 9.267], [4.516, 6.73, 7.12], [3.172, 1.799, 5.8], [5.078, 5.465, 5.055], [3.427, 1.845, 7.411], [1.36, 4.523, 11.442], [9.993, 3.588, 9.762], [3.462, 0.288, 5.244], [4.916, 3.97, 7.367], [5.098, 0.581, 13.042], [7.944, 7.756, 12.645], [9.313, 2.744, 8.542], [2.103, 5.817, 12.117], [0.502, 9.185, 7.982], [2.561, 2.263, 20.302], [3.858, 4.152, 22.142], [1.382, 2.396, 23.899], [4.191, 5.901, 23.953], [9.441, 2.394, 23.954], [1.382, 5.899, 23.9], [9.353, 8.896, 15.979], [9.18, 6.373, 18.822], [2.748, 9.398, 22.426], [6.631, 9.4, 23.898], [5.336, 7.647, 23.528], [0.084, 4.143, 23.529], [3.858, 0.649, 22.142], [1.331, 7.649, 21.941], [0.084, 7.645, 23.528], [2.846, 5.941, 20.266], [2.439, 9.468, 20.262], [0.087, 0.644, 23.529], [7.999, 9.397, 22.426], [4.264, 6.091, 16.337], [5.031, 7.464, 18.645], [9.111, 0.646, 22.141], [5.553, 1.533, 16.784], [6.581, 7.645, 21.941], [6.015, -0.125, 17.879], [1.382, 9.396, 23.899], [7.588, 7.706, 18.13], [6.632, 5.9, 23.901], [7.589, 6.058, 20.262], [6.808, 2.655, 17.765], [6.945, 3.961, 19.465], [8.54, 0.378, 18.112], [7.976, 2.295, 20.298], [1.542, 7.589, 19.864], [3.735, 5.947, 18.372], [2.747, 5.9, 22.427], [5.334, 0.647, 23.529], [4.19, 9.397, 23.953], [6.629, 2.396, 23.898], [7.598, 9.628, 16.649], [0.564, 8.279, 16.896], [9.442, 5.895, 23.951], [1.331, 4.148, 21.943], [7.915, 9.453, 20.323], [7.998, 2.394, 22.427], [7.998, 5.895, 22.426], [4.188, 2.401, 23.954], [6.207, 8.254, 15.837], [5.31, 1.937, 19.737], [1.171, 10.236, 17.576], [9.108, 4.143, 22.142], [0.171, 2.713, 18.83], [2.748, 2.4, 22.426], [6.581, 0.647, 21.942], [8.505, 4.535, 18.395], [5.333, 4.149, 23.53], [1.406, 3.931, 19.676], [6.578, 4.149, 21.943], [5.539, 4.971, 18.481], [1.331, 0.65, 21.942], [9.109, 7.646, 22.139], [6.427, 8.022, 19.88], [0.018, 4.302, 15.242], [0.319, 5.75, 19.814], [6.924, 0.654, 19.598], [10.056, 6.527, 17.068], [3.86, 7.649, 22.14], [9.441, 9.395, 23.953], [3.839, 0.637, 19.791], [-0.138, 8.292, 19.077], [6.272, 6.546, 16.848], [5.294, 9.74, 20.186], [-0.076, 0.412, 19.682], [4.37, 2.422, 15.346], [9.19, 2.771, 16.607], [2.751, 5.591, 13.55], [3.529, 0.982, 17.754], [6.98, 0.771, 15.668], [2.371, 4.226, 15.562], [5.446, 3.801, 12.992], [2.265, 7.415, 18.015], [2.842, 10.143, 15.546], [1.39, 7.541, 15.303], [7.532, 5.565, 15.809], [7.694, 5.122, 12.574], [3.722, 0.634, 10.759], [2.466, 4.364, 18.046], [1.439, 0.711, 13.708], [8.704, 9.326, 11.885], [4.679, 2.278, 13.561], [3.706, 7.994, 14.699], [9.476, 6.358, 14.635]]}, "run_times": ["melt and quench of 2 cells with the learned potential PET-MAD, 64 runs (164 atoms): 3,773 to 7,438 s each on 4 vCPUs (AMD EPYC).", "r²SCAN relaxation, 128 runs (164 atoms): 340 to 8,489 s each on 16 vCPUs (AMD EPYC, Intel Xeon).", "HSE06 single point, 4 runs (164 atoms): 819 to 1,460 s each on 16 vCPUs (AMD EPYC)."]}